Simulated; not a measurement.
{"formula": "Rb3Sc3HfS8", "space_group": "R-3m", "property": "band gap", "method": {"name": "HSE06, without phonons or spin–orbit coupling, but for the values that name the coupling", "program": "dft", "known_error": "In our tests on 150 semiconductors to which it gave 1 to 4 eV, HSE06 missed the measured gap by 0.3 eV on average, and was up to about 1 eV too narrow in ionic ones."}, "notes": ["The change that spin–orbit coupling makes to the gap is from HSE06 made self-consistent with it."], "structure": {"cell": {"a": 7.517, "c": 23.106}, "sites": [["Rb", "9d", 0.5, 0, 0.5], ["Sc", "9e", 0.5, 0, 0], ["Hf", "3a", 0, 0, 0], ["S", "6c", 0, 0, 0.2725], ["S", "18h", 0.1646, 0.8354, 0.061]], "relaxed_in": "r²SCAN+rVV10", "starting_structure": "a calculated one from the Alexandria database"}, "values": {"band_gap_eV": 2.5, "gap_type": "direct", "valence_top_at": "Γ", "conduction_bottom_at": "Γ", "least_direct_gap_eV": 2.5, "band_gap_with_spin_orbit_eV": 2.45, "least_direct_gap_with_spin_orbit_eV": 2.45}, "ground_state": {"method": "r²SCAN+rVV10", "program": "dft", "energy_above_hull_meV_per_atom": 2, "band_gap_eV": 1.86, "band_gap_with_spin_orbit_eV": 1.81, "magnetic_order": "none"}, "run_times": {"this_property": ["HSE06 single point with band energies (15 atoms, 25 k-points, bands at 2 k-points): 25 s on 16 vCPUs (Intel Xeon).", "HSE06 single point (15 atoms, 16 k-points): 5 s on 16 vCPUs (AMD EPYC).", "HSE06+SOC single point (15 atoms, 16 k-points): 33 s on 16 vCPUs (AMD EPYC).", "Together these used 17 vCPU-minutes."]}}